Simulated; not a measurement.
{"material": "amorphous TiO₂", "defect": "Mn in place of Ti", "method": "These results are calculated by density functional theory, in the hybrid HSE06 unless a key names another functional. The film is modelled by 6 periodic cells, with no surface, which were chosen from 8 for a low energy and a wide gap. First the learned potential PET-MAD-S 1.6 quenched them from the melt at about 50 K/ps, with springs to keep hot anions from pairing. r²SCAN then aged each by keeping whichever of over 100 local disturbances lowered it, and r²SCAN+rVV10 relaxed it to zero stress. Plain r²SCAN then relaxed its atoms once more. Each site is a random Ti atom of a cell. The film only relaxes about the defect, and isn't melted or annealed with it, so an impurity that was there during growth may be bonded otherwise. Our plane-wave PAW DFT code relaxed each charge at fixed volume and spin, first in r²SCAN (500 eV) from distorted starts and from the neighbouring charges' structures, and then in HSE06 (450 eV) from the best of those, at Γ. Spin–orbit coupling and zero-point motion are left out. Charged cells have Kumagai and Oba's correction, and vertical levels that of Gake et al., both in our own code, with the film's dielectric constants from perturbation theory in r²SCAN, at Γ in one to three of its cells.", "known_error": "In our tests, mostly on vacancies, H and main-group guests in oxides and nitrides, a site's thermodynamic level in HSE06 moved by 0.05 eV in VASP at the same structures (root mean square), by 0.2 in a cell four times as large, and by 0.2 with 60% more starts, which moved a mean of six sites by 0.1. Most hardly moved, and a few by 1 eV or more. Those starts moved HSE06's vertical levels by 0.4 eV, and formation energies in both HSE06 and r²SCAN by 0.2, apart from two sites in Si₃N₄. Where we compared them, HSE06's gaps of such cells lay from about 1.5 eV under measured ones (SiO₂ and AlN) to about 1 over (Nb₂O₅), so whether a level near an edge is in a real film's gap isn't settled.", "check_against_measurements": "In HSE06, eleven vertical levels in amorphous oxides were 0.9 eV from measured absorption, photoemission and detrapping energies (root mean square), which misses our bar of 0.6, though an absorption also has the attraction that these leave out. The error in a change was 1.2 eV, against 2.1 for predicting none. HSE06's thermodynamic levels in two silicate glasses failed against redox potentials in melts: under 80% of pairs were in order, and changes were worse than predicting none. A melt compensates each charge and these cells don't, and the errors follow the defect's charge, by about 1 eV for each unit.", "definitions": "A level is the Fermi level at which two relaxed charges are equal in energy, whatever barrier lies between them. A vertical level keeps the atoms of its first charge, and has no attraction between electron and hole. Each method's edges are its own highest filled and lowest empty levels of the same cell with nothing added. They can be tail states, and they and the film's own traps can lie on the miscoordinated atoms that a fast quench leaves. U is the level at which a charge gains an electron less that at which it loses one. It is given only at sites where every carrier is on or beside the defect, and the spin on the Mn changes in both steps with no bond between anions made or broken, so its mean needn't be the difference of the mean levels. A carrier counts as spread if under about half of it lies in a sphere of 15 atoms' volume. So small a cell can't hold a shallow, hydrogen-like state. A state with no unpaired electron is spin-restricted. Each method has its own state of each charge, which is the lowest that it found, except that one with a spread carrier has to be 0.7 eV lower to count, and one with a carrier trapped elsewhere 0.5 eV. Charges that weren't tried can be lower, as the film itself can trap further carriers. A bond is any contact within 0.45 Å of the covalent radii's sum that no third atom bridges at over 80°. Formation energies have the Fermi level at the method's own valence edge, and exchange atoms with δ-Mn and ω-Ti. They leave out what the glass itself gained, where undoing the defect shows a gain. If the Mn held all the change, its formal valence would be the charge plus 4. An atom's spin or share is that in its Voronoi cell.", "charges_tried": ["+1", "0", "−1", "−2"], "site": "4 of 6", "place_angstrom": [4.72, 7.19, 5.14], "bonds_of_the_Ti_that_was_there_in_r2scan": "O at 1.80, O at 1.86, O at 1.95, O at 1.95, O at 2.12, O at 2.18 Å", "the_host_cells_atoms_by_number_of_bonds_in_r2scan": {"O": {"2": 16, "3": 46, "4": 10}, "Ti": {"4": 2, "5": 7, "6": 22, "7": 5}}, "structure_before_relaxing_made_from_the_r2scan_host": {"lattice_angstrom": [[10.589, 0.21, 0.247], [0.209, 10.843, 0.093], [0.248, 0.098, 10.787]], "positions_angstrom": {"O1": [4.36, 4.48, 0.69], "O2": [4.4, 3.55, 3.91], "O3": [6.6, 5.68, 9.8], "O4": [8.26, 1.69, 6.59], "O5": [0.23, 1.23, 9.55], "O6": [7.53, 3.65, 0.26], "O7": [5.27, 7.75, 9.95], "O8": [6.3, 8.4, 4.4], "O9": [2.71, 1.0, 9.96], "O10": [9.65, 1.86, 1.42], "O11": [5.15, 6.38, 3.42], "O12": [9.17, 4.1, 5.79], "O13": [9.73, 1.47, 4.36], "O14": [2.16, 7.64, 7.29], "O15": [6.7, 1.44, 4.33], "O16": [5.92, 8.26, 1.43], "O17": [1.65, 4.91, 0.65], "O18": [1.21, 3.0, 5.16], "O19": [9.97, 8.36, 7.82], "O20": [5.02, 11.01, 8.32], "O21": [1.53, 2.36, 2.55], "O22": [9.52, 4.67, 0.93], "O23": [6.15, 6.33, 6.13], "O24": [5.36, 10.74, 5.59], "O25": [3.48, 8.51, 4.7], "O26": [8.58, 3.46, 3.26], "O27": [1.55, 10.95, 1.4], "O28": [8.72, 2.81, 9.04], "O29": [8.7, 8.13, 2.75], "O30": [2.65, 4.91, 3.05], "O31": [4.94, 8.17, 7.07], "O32": [1.84, 6.01, 9.26], "O33": [10.25, 10.26, 3.14], "O34": [4.23, 5.68, 8.46], "O35": [10.91, 2.48, 7.53], "O36": [5.1, 2.55, 6.89], "O37": [10.17, 9.68, 0.49], "O38": [9.34, 7.13, 9.93], "O39": [0.26, 6.91, 0.8], "O40": [6.67, 3.71, 5.25], "O41": [6.74, 1.2, 0.63], "O42": [2.88, 9.31, 10.65], "O43": [2.73, 1.71, 7.47], "O44": [11.11, 8.79, 5.41], "O45": [5.82, 2.89, 9.52], "O46": [7.45, 5.16, 7.65], "O47": [3.3, 1.69, 4.91], "O48": [8.9, 10.67, 8.82], "O49": [8.42, 9.99, 5.31], "O50": [7.3, 6.3, 1.31], "O51": [4.2, 1.84, 1.37], "O52": [4.95, 10.31, 0.23], "O53": [2.67, 10.22, 6.71], "O54": [0.58, 3.67, 9.79], "O55": [10.02, 5.3, 8.28], "O56": [1.89, 4.13, 7.5], "O57": [6.98, 10.3, 2.7], "O58": [10.8, 6.26, 3.55], "O59": [3.26, 3.32, 9.47], "O60": [7.68, 5.84, 3.73], "O61": [0.97, 5.72, 5.89], "O62": [1.43, 8.18, 2.59], "O63": [10.82, 11.07, 6.74], "O64": [1.62, 10.93, 4.31], "O65": [6.15, 3.85, 2.23], "O66": [8.93, 6.74, 6.02], "O67": [0.88, 9.55, 8.85], "O68": [3.35, 6.85, 1.35], "O69": [7.35, 7.69, 8.48], "O70": [3.64, 5.91, 5.79], "O71": [7.95, 9.17, 10.67], "O72": [3.68, 9.83, 2.31], "Ti73": [6.67, 10.25, 0.93], "Ti74": [4.5, 4.93, 2.55], "Ti75": [3.33, 4.97, 10.17], "Ti76": [9.33, 1.34, 7.91], "Ti77": [10.54, 7.0, 5.12], "Ti78": [0.19, 1.1, 2.45], "Ti79": [3.29, 0.39, 0.86], "Ti80": [7.06, 7.41, 10.6], "Ti81": [7.59, 5.26, 5.56], "Ti82": [10.26, 8.7, 2.05], "Ti83": [9.67, 3.01, 10.75], "Ti84": [5.87, 6.61, 8.03], "Ti85": [2.47, 3.14, 3.86], "Ti86": [4.48, 9.92, 6.96], "Ti87": [1.69, 1.22, 5.97], "Ti88": [2.62, 5.83, 7.33], "Ti89": [1.63, 6.22, 1.99], "Ti90": [8.24, 2.57, 4.84], "Ti91": [4.11, 8.37, 0.59], "Ti92": [1.15, 9.03, 7.07], "Ti93": [7.24, 4.03, 9.18], "Ti94": [2.43, 9.41, 3.56], "Ti95": [5.74, 2.72, 0.76], "Ti96": [8.95, 6.79, 8.0], "Ti97": [1.48, 10.5, 10.35], "Ti98": [6.82, 10.24, 4.49], "Ti99": [10.8, 4.31, 6.84], "Ti100": [9.6, 9.2, 9.55], "Ti101": [10.9, 5.87, 10.48], "Ti102": [1.59, 2.42, 8.87], "Ti103": [5.2, 2.29, 5.07], "Ti104": [4.44, 1.93, 8.4], "Ti105": [7.01, 7.44, 2.92], "Ti106": [10.11, 10.49, 5.02], "Ti107": [7.96, 4.62, 2.05], "Mn108": [4.72, 7.19, 5.14]}}, "gap_in_hse06_ev": 4.23, "gap_in_r2scan_ev": 2.96, "levels": [{"charges": "+1/0", "above_valence_edge_in_hse06_ev": 1.21, "below_conduction_edge_in_hse06_ev": 3.03, "above_valence_edge_in_r2scan_ev": 0.5, "notes_on_hse06": ["Here the spin changes on the atoms beside the Mn, and hardly on the Mn itself."]}, {"charges": "0/−1", "above_valence_edge_in_hse06_ev": 2.02, "below_conduction_edge_in_hse06_ev": 2.22, "above_valence_edge_in_r2scan_ev": 1.91}, {"charges": "−1/−2", "above_valence_edge_in_hse06_ev": 3.26, "below_conduction_edge_in_hse06_ev": 0.98, "above_valence_edge_in_r2scan_ev": 2.77}], "vertical_levels": [{"from_charge": "+1", "to_charge": "0", "above_valence_edge_in_hse06_ev": 2.54, "below_conduction_edge_in_hse06_ev": 1.69}, {"from_charge": "0", "to_charge": "−1", "above_valence_edge_in_hse06_ev": 3.5, "below_conduction_edge_in_hse06_ev": 0.73}, {"from_charge": "−1", "to_charge": "0", "above_valence_edge_in_hse06_ev": 0.58, "below_conduction_edge_in_hse06_ev": 3.66}, {"from_charge": "−2", "to_charge": "−1", "above_valence_edge_in_hse06_ev": 1.8, "below_conduction_edge_in_hse06_ev": 2.44}], "u_by_charge_in_hse06_ev": {"−1": 1.24}, "states_in_hse06": [{"charge": "+1", "unpaired_electrons": 2, "carriers": "on or beside the defect", "lowest_of_the_charges_tried_at_fermi_levels": "below 1.21 eV", "formation_energy_in_r2scan_ev": 3.73, "correction_included_in_hse06_ev": 0.02, "bonds_of_the_added_Mn": "O at 1.83, O at 1.85, O at 1.86, O at 1.90, O at 1.93, O at 1.95 Å", "atoms_with_most_spin": [{"atom": "Mn108", "spin": 2.87}, {"atom": "O70", "spin": -0.91, "from_the_added_atom_angstrom": 1.9, "bonds": "Mn at 1.86, Ti at 2.11 Å"}], "other_minima": [{"uncorrected_energy_over_this_in_hse06_ev": 0.05, "unpaired_electrons": 4}], "unpaired_electrons_tried_in_either_method": [0, 2, 4], "starts": {"HSE06": 2, "r²SCAN": 17}, "largest_force_ev_per_angstrom": 0.014, "relaxed_positions_of_atoms_that_moved_over_0.15_angstrom": {"O23": [6.06, 6.21, 6.08], "O55": [9.94, 5.23, 8.13], "Ti88": [2.51, 5.88, 7.53], "Ti101": [10.88, 5.87, 10.64], "Mn108": [4.89, 7.31, 5.18]}}, {"charge": "0", "unpaired_electrons": 3, "carriers": "on or beside the defect", "lowest_of_the_charges_tried_at_fermi_levels": "above 1.21 eV and below 2.02 eV", "formation_energy_in_r2scan_ev": 4.23, "bonds_of_the_added_Mn": "O at 1.81, O at 1.84, O at 1.85, O at 1.94, O at 1.96, O at 1.97 Å", "atoms_with_most_spin": [{"atom": "Mn108", "spin": 2.86}], "unpaired_electrons_tried_in_either_method": [1, 3], "starts": {"HSE06": 1, "r²SCAN": 10}, "largest_force_ev_per_angstrom": 0.044, "relaxed_positions_of_atoms_that_moved_over_0.15_angstrom": {"O68": [3.36, 6.9, 1.49], "Mn108": [4.86, 7.25, 5.21]}}, {"charge": "−1", "unpaired_electrons": 4, "carriers": "on or beside the defect", "lowest_of_the_charges_tried_at_fermi_levels": "above 2.02 eV and below 3.26 eV", "formation_energy_in_r2scan_ev": 6.14, "correction_included_in_hse06_ev": 0.06, "bonds_of_the_added_Mn": "O at 1.86, O at 1.87, O at 1.88, O at 1.99, O at 2.19, O at 2.43 Å", "atoms_with_most_spin": [{"atom": "Mn108", "spin": 3.71}], "unpaired_electrons_tried_in_either_method": [0, 2, 4], "starts": {"HSE06": 1, "r²SCAN": 14}, "largest_force_ev_per_angstrom": 0.016, "relaxed_positions_of_atoms_that_moved_over_0.15_angstrom": {"O11": [5.25, 6.3, 3.22], "O24": [5.35, 10.52, 5.66], "O25": [3.44, 8.4, 4.6], "O31": [4.96, 8.22, 7.36]}}, {"charge": "−2", "unpaired_electrons": 5, "carriers": "on or beside the defect", "lowest_of_the_charges_tried_at_fermi_levels": "above 3.26 eV", "formation_energy_in_r2scan_ev": 8.91, "correction_included_in_hse06_ev": 0.17, "bonds_of_the_added_Mn": "O at 1.98, O at 2.05, O at 2.06, O at 2.12, O at 2.23 Å", "atoms_with_most_spin": [{"atom": "Mn108", "spin": 4.55}], "other_minima": [{"uncorrected_energy_over_this_in_hse06_ev": 0.2, "unpaired_electrons": 3, "carriers": "some trapped elsewhere in the film"}], "unpaired_electrons_tried_in_either_method": [1, 3, 5], "starts": {"HSE06": 2, "r²SCAN": 12}, "largest_force_ev_per_angstrom": 0.018, "relaxed_positions_of_atoms_that_moved_over_0.15_angstrom": {"O11": [5.25, 6.31, 3.17], "O24": [5.35, 10.52, 5.62], "O25": [3.3, 8.54, 4.6], "O31": [4.92, 8.25, 7.41], "O57": [6.88, 10.42, 2.7], "O70": [3.58, 5.63, 5.85], "Ti84": [5.76, 6.72, 8.08], "Ti103": [5.22, 2.44, 5.05]}}]}